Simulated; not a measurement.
{"formula": "As2Te3", "space_group": "C2/m", "property": "a dopant's or impurity's charge states, levels and formation energy", "of": {"defect": "C on As's site", "site": ["As", "4i", 0.1175, 0, 0.4386]}, "series": ["Guests on As's site in As2Te3 (C2/m)", "C on As's site in different crystals"], "results": {"r²SCAN+rVV10": {"method": {"name": "r²SCAN+rVV10 supercell at one k-point, searched from several starting structures in PBEsol, corrected for its size, and set against HSE06's band edges, with the energies of the states that are stable or nearly so from a larger supercell of 100 atoms at four k-points", "program": "VASP 6.6.1 for the supercells and the alignment of the band edges, and our DFT code for the host's permittivities, gap in HSE06 and competing phases, with our own scripts for the search, the relaxations and the size correction", "known_error": "As it's run here, 23 levels of single acceptors were 0.20 eV from measured ones on average, or 48% of their mean depth, and mostly too deep. It gave no value for 1 more, which may be the harder ones. For impurities of all sorts it missed our pass mark in Ge, since it lacked over a fifth of the levels and it often mistook the change from one guest to another: 29 levels were 24% of the gap off on average, and mostly too high. The tests of the method as it's run here weren't blind: the calculation, and our rules for which values count, were refined after results on those cases had been seen, though nothing was fitted to them. With earlier builds and no larger supercell, a blind test missed our pass mark on 15 acceptors, whose depths were 0.20 eV from measured ones on average (75% of the mean depth), and mostly too large. Formation energies were checked only for 8 interstitial 3d metals in Si, and were 0.43 eV (16%) from measured ones on average, and mostly too low.", "formation_energies": "They are VASP's, all raised by 0.03 eV, which is our DFT code's difference from it on single points at a charge of +1, each with its own elements. That is because VASP's PAW files here are lighter."}, "values": {"host_band_gap_in_HSE06_eV": 0.76, "stable_charges": [1, 0, -1], "transition_levels": [{"charges": "+1/0", "above_valence_band_eV": 0.46, "below_conduction_band_eV": 0.3}, {"charges": "0/-1", "above_valence_band_eV": 0.71, "below_conduction_band_eV": 0.05}], "formation_energy_with_fermi_level_at_valence_band_top_eV": {"+1": 3.16, "0": 3.61, "-1": 4.33}, "formation_energy_with_fermi_level_in_mid_gap_eV": 3.54, "growth_for_these_energies": {"favours_the_defect": "most", "chemical_potentials_from_elements_at_0_K_eV": {"C": 0.0, "As": -0.02}, "in_equilibrium_with": ["elemental C", "elemental Te"]}, "unpaired_electrons": {"+1": 0, "0": 1, "-1": 0}}, "bader_charges": {"method": "Bader's partition of r²SCAN+rVV10's density in our DFT code, on VASP's structures and spins, in units of e. They are usually much smaller than formal charges.", "by_the_cell's_charge": {"+1": {"guest": -1.0, "atom_that_it_replaces": 0.07, "nearest_neighbours": [{"element": "Te", "count": 3, "mean_charge": 0.34, "in_the_perfect_crystal": -0.06}]}, "0": {"guest": -0.99, "atom_that_it_replaces": 0.07, "nearest_neighbours": [{"element": "Te", "count": 3, "mean_charge": 0.3, "in_the_perfect_crystal": -0.06}]}, "−1": {"guest": -1.06, "atom_that_it_replaces": 0.07, "nearest_neighbours": [{"element": "Te", "count": 3, "mean_charge": 0.29, "in_the_perfect_crystal": -0.06}]}}}, "second_code": {"method": "Our DFT code repeated the stable states in r²SCAN+rVV10 as single points on VASP's structures and spins, with its own PAW files and its own energies of the elements. It then searched each for a lower electronic state, with the spin free and the atoms held. The structures, the band edges, any change in a larger supercell and any hydrogen-like estimate are taken from the first calculation, so those aren't checked.", "levels_above_valence_band": {"(+1/0)": {"VASP_eV": 0.46, "dft_eV": 0.46, "difference_as_percent_of_the_gap": 0.3}, "(0/−1)": {"VASP_eV": 0.71, "dft_eV": 0.72, "difference_as_percent_of_the_gap": 1.3}}, "formation_energy_from_the_elements_in_mid_gap": {"VASP_eV": 3.52, "dft_eV": 3.55, "difference_as_percent": 0.9}, "search_by_charge": {"+1": "It found no state more than 0.05 eV lower.", "0": "It found no state more than 0.05 eV lower.", "−1": "It found no state more than 0.05 eV lower."}}, "g0w0": {"method": "Our DFT code ran G₀W₀ from r²SCAN, without spin–orbit coupling, on the host's own cell, with a k-mesh of 4×4×2, and on the defect's closed shells, with the supercell's 50 sites and one k-point. A closed shell's quasiparticle gives the level with the atoms held, and our own code corrects that for the cell's size, taking its charge as a point. VASP's energy of the relaxation that follows is added where an electron leaves, and subtracted where one arrives. A level that takes several electrons at once is the mean of its steps. These levels weren't converged in the cell's size or checked against measurements, and a d or f level can depend strongly on the functional from which G₀W₀ starts.", "host's_gap_eV": 0.74, "levels": {"(+1/0)": {"r²SCAN+rVV10's_level_as_percent_of_HSE06's_gap": 60, "G₀W₀'s_level_above_its_valence_band_eV": 0.5, "as_percent_of_its_gap": 68, "steps": [{"from_charge": 1, "to_charge": 0, "G₀W₀'s_level_with_the_atoms_held_eV": 0.53, "r²SCAN+rVV10's_relaxation_energy_eV": 0.12, "change_in_a_larger_supercell_eV": 0.09}]}, "(0/−1)": {"r²SCAN+rVV10's_level_as_percent_of_HSE06's_gap": 94, "G₀W₀'s_level_above_its_valence_band_eV": 0.67, "as_percent_of_its_gap": 90, "steps": [{"from_charge": -1, "to_charge": 0, "G₀W₀'s_level_with_the_atoms_held_eV": 0.4, "r²SCAN+rVV10's_relaxation_energy_eV": 0.09, "change_in_a_larger_supercell_eV": 0.17}]}}}}, "HSE06": {"method": {"name": "HSE06 supercell at one k-point, with the atoms relaxed from where r²SCAN+rVV10 left them after a search in PBEsol, and corrected for its size, with r²SCAN+rVV10's changes of energy in a larger supercell of 100 atoms at four k-points", "program": "Our DFT code, after the semilocal runs in VASP 6.6.1, with our own scripts for the search, the relaxations and the size correction", "known_error": "As it's run here, 22 levels of single acceptors were 0.12 eV from measured ones on average, or 29% of their mean depth. It gave no value for 2 more, which may be the harder ones. For impurities of all sorts it missed our pass mark in Ge, since it lacked over a fifth of the levels and it often mistook the change from one guest to another: 30 levels were 24% of the gap off on average, and mostly too high. The tests of the method as it's run here weren't blind: the calculation, and our rules for which values count, were refined after results on those cases had been seen, though nothing was fitted to them."}, "values": {"host_band_gap_eV": 0.73, "stable_charges": [1, 0], "transition_levels": [{"charges": "+1/0", "above_valence_band_eV": 0.46, "below_conduction_band_eV": 0.27}]}}, "DD-RSH-CAM": {"method": {"name": "DD-RSH-CAM supercell at one k-point, with the atoms relaxed from where r²SCAN+rVV10 left them after a search in PBEsol, and corrected for its size, with r²SCAN+rVV10's changes of energy in a larger supercell of 100 atoms at four k-points", "program": "Our DFT code, after the semilocal runs in VASP 6.6.1, with our own scripts for the search, the relaxations and the size correction", "known_error": "As it's run here, 20 levels of single acceptors were 0.53 eV from measured ones on average, or 122% of their mean depth, and mostly too deep. We count that as a miss. It gave no value for 4 more, which may be the harder ones. For impurities of all sorts it missed our pass mark in Ge, since it lacked over a fifth of the levels and it often mistook the change from one guest to another: 30 levels were 23% of the gap off on average, and mostly too high. The tests of the method as it's run here weren't blind: the calculation, and our rules for which values count, were refined after results on those cases had been seen, though nothing was fitted to them."}, "values": {"host_band_gap_eV": 0.61, "stable_charges": [1, 0], "transition_levels": [{"charges": "+1/0", "above_valence_band_eV": 0.36, "below_conduction_band_eV": 0.24}]}}}, "formation_energy_from_the_elements_in_mid_gap": {"about": "The guest comes from its element at 0 K, and any atom that it replaces returns to its own, so no compound limits their chemical potentials. The Fermi level is in the middle of HSE06's gap, and each method has its own lowest charge there. The elements have r²SCAN's structures and magnetic orders in each method, but for weak moments and moves worth under 0.05 eV, and any change that r²SCAN found in a larger supercell is added in each. Unless it's noted otherwise, the r²SCAN and rev-vdW-DF2 values are VASP's, shifted by our DFT code's difference from it on single points in r²SCAN. The HSE06 value comes from the same code and supercells as its levels, with no dispersion forces. The rev-vdW-DF2 value comes from single points in VASP on r²SCAN's structures and spins, at each charge within 0.5 eV of the lowest in r²SCAN. HSE06's and rev-vdW-DF2's formation energies haven't been checked against measurements.", "r²SCAN+rVV10": {"program": "VASP, shifted towards our DFT code", "charge": 1, "energy_eV": 3.55}, "HSE06": {"program": "our DFT code", "charge": 1, "energy_eV": 3.64, "by_charge_with_fermi_level_at_valence_band_top_eV": {"+1": 3.27, "0": 3.73}}, "rev-vdW-DF2": {"program": "VASP, shifted towards our DFT code", "charge": 1, "energy_eV": 3.55}, "agreement": {"on_the_sign": "they agree", "spread_eV": 0.09, "spread_as_percent_of_the_mean_size": 3}}, "explaining_quantities": {"about": "These are for the first supercell, and the charges that came out stable, except those whose energy is only an estimate. Each functional relaxes from the last one's structure, and stops once it's predicted to gain under 8 meV more (16 in r²SCAN, after its first step), so distances may be a few hundredths of an Å off its own minimum, or still the last one's. One k-point can split bonds that should be equal, by as much as 6% for a soft centre in a narrow gap, and so a splitting of that size doesn't show a real distortion. A guest's move off its site may be false too. Orbitals are Kohn–Sham ones at the supercell's one k-point, which misses the band edges, and count from that functional's own valence-band top with no correction for the cell's charge, so they aren't transition levels. The nearest atoms needn't all be bonded.", "host_band_edges_on_r²SCAN+rVV10's_structure_with_the_mean_potentials_aligned": {"r²SCAN+rVV10": {"valence_band_top_eV": 0.0, "conduction_band_bottom_eV": 0.52}, "HSE06": {"valence_band_top_eV": -0.15, "conduction_band_bottom_eV": 0.61}}, "host_static_permittivity_in_r²SCAN_principal_values": [21.2, 119.8, 139.8], "r²SCAN+rVV10": {"moments_and_shares": "within VASP's atomic spheres", "nearest_atoms_of_the_replaced_atom_Å": {"Te": [2.61, 2.7, 2.7]}, "by_charge": {"+1": {"nearest_atoms_Å": {"Te": [2.09, 2.09]}, "guest_off_its_site_Å": 0.9, "largest_move_of_a_host_atom_Å": 0.4, "the_cell's_moment_μB": 0, "highest_filled_orbital": {"eV": -0.13, "percent_on_the_guest": 0}, "lowest_empty_orbital": {"eV": 0.36, "percent_on_the_guest": 13}}, "0": {"nearest_atoms_Å": {"Te": [2.13, 2.13]}, "guest_off_its_site_Å": 0.81, "largest_move_of_a_host_atom_Å": 0.34, "the_cell's_moment_μB": 1, "moment_on_the_guest_μB": 0.3, "highest_filled_orbital": {"eV": 0.06, "percent_on_the_guest": 17}, "lowest_empty_orbital": {"eV": 0.44, "percent_on_the_guest": 5}}, "-1": {"guest_off_its_site_Å": 0.7, "largest_move_of_a_host_atom_Å": 0.34, "the_cell's_moment_μB": 0, "highest_filled_orbital": {"eV": 0.22, "percent_on_the_guest": 16}, "lowest_empty_orbital": {"eV": 0.66, "percent_on_the_guest": 13}}}}, "HSE06": {"moments_and_shares": "Hirshfeld's and Voronoi's, in our DFT code", "nearest_atoms_of_the_replaced_atom_Å": {"Te": [2.59, 2.69, 2.69]}, "by_charge": {"+1": {"guest_off_its_site_Å": 0.88, "largest_move_of_a_host_atom_Å": 0.42, "the_cell's_moment_μB": 0, "highest_filled_orbital": {"eV": -0.16, "percent_on_the_guest": 1}, "lowest_empty_orbital": {"eV": 0.64, "percent_on_the_guest": 11}}, "0": {"nearest_atoms_Å": {"Te": [2.12, 2.12]}, "guest_off_its_site_Å": 0.81, "largest_move_of_a_host_atom_Å": 0.34, "the_cell's_moment_μB": 1, "moment_on_the_guest_μB": 0.45, "highest_filled_orbital": {"eV": 0.06, "percent_on_the_guest": 15}, "lowest_empty_orbital": {"eV": 0.71, "percent_on_the_guest": 6}}}}, "DD-RSH-CAM": {"moments_and_shares": "Hirshfeld's and Voronoi's, in our DFT code", "nearest_atoms_of_the_replaced_atom_Å": {"Te": [2.6, 2.69, 2.69]}, "by_charge": {"+1": {"nearest_atoms_Å": {"Te": [2.09]}, "guest_off_its_site_Å": 0.9, "largest_move_of_a_host_atom_Å": 0.41, "the_cell's_moment_μB": 0, "highest_filled_orbital": {"eV": -0.15, "percent_on_the_guest": 1}, "lowest_empty_orbital": {"eV": 0.5, "percent_on_the_guest": 12}}, "0": {"nearest_atoms_Å": {"Te": [2.13, 2.13]}, "guest_off_its_site_Å": 0.8, "largest_move_of_a_host_atom_Å": 0.35, "the_cell's_moment_μB": 1, "moment_on_the_guest_μB": 0.45, "highest_filled_orbital": {"eV": 0.01, "percent_on_the_guest": 13}, "lowest_empty_orbital": {"eV": 0.58, "percent_on_the_guest": 6}}}}}, "structure": {"host": {"relaxed_in": "r²SCAN+rVV10", "relaxed_by": "our DFT code", "cell": {"a": 14.613, "b": 4.022, "c": 9.989, "beta": 94.73}, "sites": [["As", "4i", 0.1175, 0, 0.4386], ["As", "4i", 0.2951, 0, 0.8586], ["Te", "4i", 0.1283, 0, 0.9679], ["Te", "4i", 0.2785, 0, 0.3361], ["Te", "4i", 0.4653, 0, 0.7121]], "starting_structure": "a measured one from the Crystallography Open Database"}, "defect_in_r²SCAN+rVV10": {"supercell_vectors_Å": [[-0.856, 0.0, 9.952], [7.307, -10.054, 0.024], [7.307, 10.054, 0.024]], "the_16_nearest_atoms_from_the_guest_by_charge_Å": {"+1": [["Te", 2.04, -0.01, 0.11], ["Te", -1.05, -1.78, -0.31], ["Te", -1.05, 1.78, -0.34], ["As", 1.55, -2.09, -1.96], ["As", 1.59, 2.06, -1.98], ["Te", 0.63, 0.0, -3.74], ["As", -3.34, 0.0, 2.4], ["As", 0.09, 4.0, 1.0], ["Te", 1.63, -2.01, 3.25], ["Te", 1.63, 1.99, 3.26], ["As", 0.1, -4.08, 1.04], ["Te", -3.21, -0.02, -3.01], ["Te", 2.46, 3.96, 0.0], ["Te", 2.45, -3.98, -0.01], ["Te", -2.29, -2.0, 3.89], ["Te", -2.32, 2.0, 3.89]], "0": [["Te", 2.08, 0.0, 0.05], ["Te", -1.0, 1.78, -0.58], ["Te", -1.0, -1.78, -0.59], ["As", 1.66, -2.03, -2.03], ["As", 1.66, 2.03, -2.03], ["Te", 0.75, 0.0, -3.81], ["As", -3.24, 0.0, 2.35], ["As", 0.02, -3.94, 0.86], ["As", 0.02, 3.94, 0.86], ["Te", 1.69, 2.0, 3.19], ["Te", 1.7, -2.0, 3.19], ["Te", -3.16, 0.0, -3.08], ["Te", 2.45, -3.98, -0.02], ["Te", 2.46, 3.98, -0.03], ["Te", -2.21, -2.0, 3.83], ["Te", -2.21, 2.0, 3.84]], "-1": [["Te", -0.99, -1.73, -0.68], ["Te", -0.99, 1.73, -0.67], ["Te", 2.11, 0.0, -0.07], ["As", 1.59, 2.04, -2.11], ["As", 1.59, -2.04, -2.11], ["Te", 0.72, 0.0, -3.87], ["As", -3.25, 0.0, 2.29], ["Te", 1.58, -1.99, 3.12], ["Te", 1.58, 1.99, 3.12], ["As", -0.04, 3.96, 0.78], ["As", -0.04, -3.96, 0.78], ["Te", -3.21, 0.0, -3.18], ["Te", 2.41, -4.0, -0.12], ["Te", 2.41, 4.01, -0.12], ["Te", -2.25, 2.01, 3.76], ["Te", -2.26, -2.02, 3.75]]}}}, "notes": {"on all the methods": ["Charges from +1 to −1 were calculated, in a supercell of 50 atoms whose images lie 10.0 Å apart. There, at one mean-value k-point, away from Γ, VASP relaxed 79 defect structures with PBEsol, and then, with r²SCAN+rVV10, the best at each charge that the defect held. A relaxation stops, often at its first step in the second functional, once it is predicted to gain under 4 meV more in the first or 8 meV in the second (16 after its first step), and that gain is counted. One that runs out of steps may have up to 50 meV left. The size correction (after Kumagai and Oba) uses a static permittivity of 21 to 140 by axis. Of the structures in PBEsol, 36 began from random distortions on the reported site, at charges of +1, 0 and −1, and four of these came to no usable end. Where PBEsol left other forms near the best there, the lowest few were relaxed in r²SCAN+rVV10 too. Last, three in PBEsol began from the best structure of a nearby charge. That stage, with its finds carried to nearby charges, lowered the first supercell's own state by 0.10 eV at +1. Since the first supercell's size can decide between close structures, nine more of them, at charges of +1, 0 and −1, were relaxed in r²SCAN+rVV10 in a larger one too. For the charge +1 such a structure lies 0.23 eV (30% of HSE06's gap) below the earlier choice there, and 0.09 eV above it in the first supercell. It takes that one's place in both cells. A structure that was replaced didn't go on to the hybrids, in which it could be the lower. Each of two sites of As had its own search through the charges. The numbers here are for the site As1, on which the defect costs least in r²SCAN+rVV10, to within 0.05 eV, at a charge of 0.", "The levels on the other site are only for information, and are from r²SCAN+rVV10's energies in the first supercell, counted from HSE06's valence-band top. On As2 it costs 0.04 eV less in mid-gap, and has (+1/−1) at 0.57 eV, though that isn't settled. On As2 the levels aren't settled, since at a charge of +1 a rearrangement reached the far half of the cell. Started from the same rearrangement, the perfect supercell gains nothing that matters in PBEsol, so the rearrangement is the defect's own, and reaches too far for this cell. So a lower state on another site may have been missed.", "Only the nearest neighbours are listed, so longer bonds may be left out.", "An element's sites are numbered in the order in which the structure lists them.", "Every value leaves out spin–orbit coupling, which in r²SCAN+rVV10 narrows the host's gap by 0.14 eV (26%).", "The host was relaxed with its symmetry kept. On a coarser k-mesh that both codes took, VASP's gap with the supercell's PAW files differs from our DFT code's in HSE06 by −0.042 eV (−5.5%), and in DD-RSH-CAM by −0.019 eV (−3.1%). The conduction-band bottom is set by our DFT code's gap, so depths below it from VASP's cells would change by as much against VASP's own.", "DD-RSH-CAM's share of exact exchange comes from the electronic permittivity in r²SCAN, and wasn't made self-consistent. Fitted to the screening in the random-phase approximation on r²SCAN's bands, its inverse range is 1.20 Å⁻¹.", "The search can still miss a lower structure. In 91 settled defects of a random sample, twelve further random starting structures at each charge that they held lowered the least energy at some Fermi level by over 0.1 eV in 11, in r²SCAN's first supercell. The median of those falls was 0.4 eV (17% of the gap), and the largest 1.9 eV. Counting unstable charges too, 27 of 424 states fell by over 0.1 eV. This record's values include no such further random structures.", "At a charge of +1, the stage with random starts replaced the search's earlier state, for a gain of under 0.5 eV. That earlier state may not have gone on to any larger supercell or hybrid, where it could be the lower. ", "To scale any error here, 0.1 eV is 13% of this crystal's gap in HSE06. The tests and other runs of ours that the methods' notes cite mostly used earlier builds of the programs."], "on r²SCAN+rVV10": ["Aligned by the mean electrostatic potential, HSE06's valence-band top lies 0.15 eV below r²SCAN+rVV10's, and its conduction-band bottom 0.09 eV above r²SCAN+rVV10's, whose gap is 0.52 eV with the supercell's settings. Unless it is said below, a deep level stays put while those edges move, so its depth changes by that edge's shift.", "With r²SCAN+rVV10, VASP also relaxed the states that are stable or nearly so in a larger supercell, of 100 atoms whose images lie 14.6 Å apart, and corrected them likewise. That changed their energies by +0.02 eV at +1, +0.11 eV at 0 and +0.28 eV at −1. In that cell they and the perfect crystal were last relaxed with four k-points in place of one, which by itself changed their energies by up to 0.07 eV. The results include those changes, while the structures are the first cell's. Any other charge takes the change of the nearest one that was repeated, or of that one's earlier structure where the larger cell chose another. Counting from the valence-band top, and with the structures that the larger cell chose, the first cell alone gave (+1/0) at 0.37 eV; (0/−1) at 0.54 eV. A still larger cell might move (0/−1) by up to as much again, either way.", "The level (0/−1) lies inside r²SCAN's own conduction band, and would leave the gap if it moved with that edge to HSE06's. The level (0/−1) lies so near the conduction-band bottom that the charge −1 may not be stable.", "The chemical potentials rest on energies at 0 K in r²SCAN+rVV10, by our DFT code, of the elements, the host and any competing phases, each relaxed within its symmetry and searched for lower magnetic states in small cells. Those phases were picked from lists of known and predicted crystals by earlier calculations and learned potentials' estimates, so one may have been missed. Unmeasured cells that seem to be only the host with a little of the guest weren't counted."], "on HSE06": ["Our DFT code then relaxed the perfect cell and three of the defect's structures in HSE06, on the same lattice but without dispersion forces. The perfect cell's atoms moved by up to 0.03 Å, which gained 0.08 eV, and the defect's structures were given the same moves beforehand. The valence-band top and the gap of 0.73 eV are HSE06's by our DFT code for the crystal's own cell, whose atoms were relaxed likewise, but on a k-mesh and with its symmetry kept. That narrowed the gap by 0.03 eV.", "At each structure's end our DFT code searched for a lower electronic state, with the net spin free. The atoms were held in that search, so it can miss a state that is lower only once they have moved. For the states that count it found none more than 0.03 eV lower.", "With r²SCAN+rVV10, VASP also relaxed the states that are stable or nearly so in a larger supercell, of 100 atoms whose images lie 14.6 Å apart, and corrected them likewise. That changed their energies by +0.02 eV at +1, +0.11 eV at 0 and +0.28 eV at −1. In that cell they and the perfect crystal were last relaxed with four k-points in place of one, which by itself changed their energies by up to 0.07 eV. HSE06 wasn't run in that cell, and its energies at those charges are given the same changes. A still larger cell might move a level by up to as much again, either way. Any other charge takes the change of the nearest one that was repeated, or of that one's earlier structure where the larger cell chose another.", "As the Fermi level rises through the gap, the defect's charge goes from +1 to 0. (+1/0) lies 0.46 eV above the valence-band top and 0.27 eV below the conduction-band bottom. No negative state was found to be stable in the gap (though the crossing (0/−1) lies only 0.04 eV inside the conduction band).", "Counting from the valence-band top, the study from r²SCAN+rVV10's energies, in HSE06's gap of 0.76 eV on r²SCAN's structure, has (+1/0) at 0.46 eV; (0/−1) at 0.71 eV.", "The defect's own relaxation in HSE06 gained 0.02 eV at +1, 0.01 eV at 0 and 0.02 eV at −1."], "on DD-RSH-CAM": ["Our DFT code then relaxed the perfect cell and three of the defect's structures in DD-RSH-CAM, on the same lattice but without dispersion forces. The perfect cell's atoms moved by up to 0.02 Å, which gained 0.02 eV, and the defect's structures were given the same moves beforehand. The valence-band top and the gap of 0.60 eV are DD-RSH-CAM's by our DFT code for the crystal's own cell, whose atoms were relaxed likewise, but on a k-mesh and with its symmetry kept. That hardly changed the gap. DD-RSH-CAM's share of exact exchange falls from 100% at short range to 3% at long range, which is the inverse of the crystal's electronic permittivity, and is half way between at 0.4 Å.", "At each structure's end our DFT code searched for a lower electronic state, with the net spin free. The atoms were held in that search, so it can miss a state that is lower only once they have moved. For the states that count it found none more than 0.03 eV lower.", "With r²SCAN+rVV10, VASP also relaxed the states that are stable or nearly so in a larger supercell, of 100 atoms whose images lie 14.6 Å apart, and corrected them likewise. That changed their energies by +0.02 eV at +1, +0.11 eV at 0 and +0.28 eV at −1. In that cell they and the perfect crystal were last relaxed with four k-points in place of one, which by itself changed their energies by up to 0.07 eV. DD-RSH-CAM wasn't run in that cell, and its energies at those charges are given the same changes. A still larger cell might move a level by up to as much again, either way. Any other charge takes the change of the nearest one that was repeated, or of that one's earlier structure where the larger cell chose another.", "As the Fermi level rises through the gap, the defect's charge goes from +1 to 0. (+1/0) lies 0.36 eV above the valence-band top and 0.24 eV below the conduction-band bottom. No negative state was found to be stable in the gap (though the crossing (0/−1) lies only 0.07 eV inside the conduction band).", "Counting from the valence-band top, the study from r²SCAN+rVV10's energies, in HSE06's gap of 0.8 eV, has (+1/0) at 0.46 eV; (0/−1) at 0.71 eV. That puts (+1/0) 0.30 eV and (0/−1) 0.05 eV below HSE06's conduction-band bottom.", "The defect's own relaxation in DD-RSH-CAM gained 0.02 eV at +1, 0.02 eV at 0 and 0.02 eV at −1."]}, "run_times": ["HSE06 single point, with a search for lower states, in our DFT code (50 atoms): 339 s on 8 vCPUs (AMD EPYC).", "HSE06 relaxation, with a search for lower states, in our DFT code, 4 runs (50 atoms): 639 to 928 s each on 8 vCPUs (AMD EPYC, Intel Xeon).", "HSE06 band edges of the host in our DFT code, 2 runs (10 atoms): 55 to 85 s each on 16 vCPUs (AMD EPYC, Intel Xeon).", "HSE06 relaxation of the host's own cell in our DFT code (10 atoms): 131 s on 8 vCPUs (Intel Xeon).", "DD-RSH-CAM single point, with a search for lower states, in our DFT code (50 atoms): 859 s on 8 vCPUs (Intel Xeon).", "DD-RSH-CAM relaxation, with a search for lower states, in our DFT code, 4 runs (50 atoms): 324 to 2,599 s each on 8 vCPUs (AMD EPYC, Intel Xeon).", "DD-RSH-CAM band edges of the host in our DFT code, 2 runs (10 atoms): 92 to 96 s each on 16 vCPUs (Intel Xeon).", "DD-RSH-CAM relaxation of the host's own cell in our DFT code (10 atoms): 118 s on 8 vCPUs (Intel Xeon).", "HSE06 single point of a reference in our DFT code, 2 runs (2 to 4 atoms): 16 to 54 s each on 8 vCPUs (AMD EPYC).", "r²SCAN+rVV10 single point, with a search for lower states, in our DFT code, 4 runs (50 atoms): 57 to 304 s each on 8 vCPUs (AMD EPYC, Intel Xeon).", "r²SCAN+rVV10 single point of a reference in our DFT code, 2 runs (2 to 4 atoms): 4 to 8 s each on 8 vCPUs (AMD EPYC, Intel Xeon).", "G₀W₀ of the host in our DFT code (10 atoms): 92 s on 16 vCPUs (Intel Xeon).", "G₀W₀ of a doped supercell in our DFT code, 2 runs (50 atoms): 89 to 272 s each on 16 vCPUs (Intel Xeon)."]}